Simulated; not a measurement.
{"formula": "Cs3KTc2O8", "space_group": "C2/m", "property": "electric field gradients and quadrupole couplings", "method": {"name": "r²SCAN", "program": "dft", "known_error": "In our tests on 74 crystals, none a known magnet or with a U, 83 quadrupole couplings lay typically 10% from the measured ones, but small ones can be far off, and in four salts with nearly degenerate d orbitals Fe's Mössbauer splittings were mostly 1.6 to 3 times too large."}, "notes": ["The gradients are for atoms at rest. Vzz is the tensor's principal value of largest size. A coupling is the size of eQVzz/h, for the isotope's tabulated quadrupole moment Q (Stone, IAEA, INDC(NDS)-0833, 2021). A site's number counts its element's sites in the structure's order.", "The gradients are those of the magnetic state, whose order, uneven filling of the orbitals or slight distortion can give a site a gradient or an asymmetry that the structure's symmetry forbids. Where it makes a site's atoms differ, the largest is given. An NQR line leaves out the hyperfine field of that order, which would split it.", "The remaining notes are on the crystal's structure and ground state.", "r²SCAN can choose the wrong magnetic order, or give one to a crystal that really has none."], "caution": "Some of these results are doubtful; see the notes after them.", "structure": {"cell": {"a": 11.128, "b": 6.459, "c": 8.382, "beta": 90.25}, "sites": [["Cs", "2a", 0, 0, 0], ["Cs", "4i", 0.3335, 0, 0.3388], ["K", "2c", 0, 0, 0.5], ["Tc", "4i", 0.3327, 0, 0.7852], ["O", "4i", 0.1828, 0, 0.7098], ["O", "4i", 0.3227, 0, 0.9929], ["O", "8j", 0.0915, 0.2823, 0.2956]], "relaxed_in": "r²SCAN", "starting_structure": "a calculated one from the Alexandria database"}, "values": {"sites": {"Cs1": {"Vzz_1e21_V_per_m2": -7.79, "asymmetry": 0.18, "isotope": "133Cs", "quadrupole_coupling_size_MHz": 0.646, "highest_NQR_line_MHz": 0.138}, "Cs2": {"Vzz_1e21_V_per_m2": 1.7, "asymmetry": 0.02, "isotope": "133Cs", "quadrupole_coupling_size_MHz": 0.141, "highest_NQR_line_MHz": 0.03}, "K": {"Vzz_1e21_V_per_m2": -1.65, "asymmetry": 0.07, "Vzz_axis": "at 43° to its shortest bond (to O)", "isotope": "39K", "quadrupole_coupling_size_MHz": 2.41, "highest_NQR_line_MHz": 1.2}, "Tc": {"Vzz_1e21_V_per_m2": 13.4, "asymmetry": 0.1, "isotope": "99Tc", "quadrupole_coupling_size_MHz": 41.8, "highest_NQR_line_MHz": 6.96}, "O1": {"Vzz_1e21_V_per_m2": -5.71, "asymmetry": 0.92, "isotope": "17O", "quadrupole_coupling_size_MHz": 3.54, "highest_NQR_line_MHz": 0.948}, "O2": {"Vzz_1e21_V_per_m2": -4.98, "asymmetry": 0.55, "isotope": "17O", "quadrupole_coupling_size_MHz": 3.08, "highest_NQR_line_MHz": 0.879}, "O3": {"Vzz_1e21_V_per_m2": -5.36, "asymmetry": 0.74, "isotope": "17O", "quadrupole_coupling_size_MHz": 3.32, "highest_NQR_line_MHz": 0.916}}}, "ground_state": {"method": "r²SCAN", "program": "dft", "energy_above_hull_meV_per_atom": 0, "magnetic_order": "ferromagnetic", "kind_of_order_is_decided_in_this_method": false}, "notes_on_the_results": {"notes": ["Where the asymmetry is near 1, Vzz's sign and axis say little.", "The remaining notes are on the crystal's structure and ground state.", "The crystal's relaxation began in space group P-3m1 with 14 atoms in the primitive cell, and didn't keep that symmetry.", "The magnetic order is undecided, since the lowest states are too close to rank with confidence.", "Without a U, the gap in r²SCAN of a compound with moments on an open d shell can be several times too narrow."]}, "run_times": {"this_property": ["r²SCAN single point with electric field gradients (14 atoms, 144 k-points, spin-polarised): 30 s on 16 vCPUs (Intel Xeon)."]}}